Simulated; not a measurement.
{"formula": "Ca3NbO6", "space_group": "P2_1/c", "property": "lattice thermal conductivity", "of": {"temperature_K": 300}, "method": {"name": "harmonic phonons by finite displacements in r²SCAN", "program": "Our DFT code for the forces and phonopy 4.13 for the interpolation, with our own scripts for the force constants and sums", "known_error": "In our tests of r²SCAN, 11 of 136 crystals with a measured structure had an imaginary mode, and in 7 crystals whose lowest mode was at 20i to 73i cm⁻¹, VASP's lay within 9 cm⁻¹ of it."}, "notes": ["The electrons are smeared by 0.15 eV, which weakens any anomaly that comes from the Fermi surface.", "The k-points can move a metal's low modes far: in our tests a denser mesh raised one by half in one metal, and made a large imaginary one real in another.", "The spectrum is that of this magnetic state, and weak moments that the real metal lacks could hide an instability.", "The remaining notes are on the crystal's structure and ground state.", "r²SCAN can give a metal moments that are too large, or that the real one lacks, and can choose the wrong order."], "caution": "Some of these results are doubtful; see the notes after them.", "values": {"conductivity_W_per_m_K": null}, "structure": {"cell": {"a": 5.61, "b": 5.891, "c": 9.712, "beta": 124.28}, "sites": [["Ca", "2a", 0, 0, 0], ["Ca", "4e", 0.2161, 0.0605, 0.7385], ["Nb", "2d", 0.5, 0, 0.5], ["O", "4e", 0.1607, 0.1816, 0.4445], ["O", "4e", 0.2451, 0.7241, 0.4197], ["O", "4e", 0.4016, 0.0616, 0.2724]], "relaxed_in": "r²SCAN", "starting_structure": "a calculated one from the Materials Project"}, "ground_state": {"method": "r²SCAN", "program": "our DFT code", "energy_above_hull_meV_per_atom": 104, "magnetic_order": "ferromagnetic", "kind_of_order_is_decided_in_this_method": false}, "notes_on_the_results": {"notes": ["No conductivity was calculated, since the Boltzmann equation needs every phonon to be real.", "The imaginary modes weren't calculated again with more k-points, although too few can make one where the bands are steep.", "There are imaginary modes at 8 of the 8 wavevectors that were calculated. The lowest calculated mode is 286i cm⁻¹ at Γ. It has 53% of its kinetic energy on Nb and 37% on O. O moves furthest. So in r²SCAN the crystal would distort at 0 K, but that functional can invent such a mode in a magnetic metal. In our test it gave a stable ferromagnet (hcp Co) a mode of about 250i cm⁻¹ in two codes, where PBEsol has a real one at 266 cm⁻¹.", "The remaining notes are on the crystal's structure and ground state.", "The magnetic order is undecided, since the lowest states are too close to rank with confidence.", "The crystal's carriers and moments are those of holes in its anions' p bands. A functional without exact exchange spreads such holes too far, and so can a hybrid on the same symmetric structure. A real crystal would probably trap them, on single anions or in bonds between two, and not be a magnetic metal."]}, "run_times": {"this_property": ["Our DFT code, r²SCAN single point, 146 runs (spin-polarised): from 32 s (20 atoms, 192 k-points) to 2.6 min (40 atoms, 96 k-points) on 16 vCPUs (AMD EPYC), summing to 3.7 h.", "phonopy, phonon spectrum and thermal properties from given force constants (20 atoms): 2 s on 4 vCPUs (AMD EPYC).", "phonopy, phonon density of states from given force constants (20 atoms): 2 s on 4 vCPUs (AMD EPYC).", "Together these used 58 vCPU-hours."]}}